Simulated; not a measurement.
{"formula": "Bi2Nb3S6", "space_group": "P6_3/mcm", "property": "phonon spectrum", "method": {"name": "harmonic phonons by finite displacements in r²SCAN", "program": "The DFT code for the forces and phonopy 4.13 for the interpolation, with our own scripts for the force constants and sums", "known_error": "In our tests on crystals that r²SCAN makes metals without moments, the entropy at 298 K was typically 2% from the measured one and at worst 13% too low (13 crystals), the highest optical frequency at Γ, without any longitudinal shift, typically 4% and at worst 14% (14), and the zone's boundary wasn't tested."}, "notes": ["The force constants are from frozen waves at 4 distinct wavevectors, on a superlattice that is at least 11 Å across. The softest waves were calculated again with more k-points.", "The electrons are smeared by 0.15 eV, which weakens any anomaly that comes from the Fermi surface.", "The sums over the modes are given whether or not the crystal survives to each temperature, and leave out anharmonicity, thermal expansion and the electrons' part.", "The k-points can move a metal's low modes far: in our tests a denser mesh raised one by half in one metal, and made a large imaginary one real in another.", "An instability that the Fermi surface causes between the calculated wavevectors could be missed, as could a weak one to a uniform strain.", "The Debye temperature is that of a Debye spectrum with the same mean frequency, and can lie far from the usual one, which rests on the sound waves.", "The dispersion's lines are in the reciprocal axes of the conventional cell, and run from Γ up to the wave that doubles the primitive cell. A point with * is interpolated, which is least sure for the lowest branches, and can make a real mode imaginary.", "The vibrations are calculated without spin–orbit coupling, which can shift them with such heavy atoms."], "structure": {"cell": {"a": 5.777, "c": 17.4}, "sites": [["Bi", "4d", "1/3", "2/3", 0], ["Nb", "6g", 0.3262, 0, 0.25], ["S", "4e", 0, 0, 0.1585], ["S", "8h", "1/3", "2/3", 0.1619]], "relaxed_in": "r²SCAN", "starting_structure": "a calculated one from the Materials Project"}, "values": {"has_imaginary_modes": false, "highest_frequency_cm-1": 426, "optical_frequencies_at_gamma_cm-1": [20, 20, 26, 26, 36, 36, 59, 68, 73, 88, 91, 94, 94, 94, 94, 166, 166, 170, 170, 174, 174, 174, 174, 195, 196, 196, 198, 253, 253, 254, 254, 293, 293, 303, 318, 318, 318, 318, 321, 321, 322, 322, 325, 325, 325, 325, 329, 332, 332, 332, 332, 352, 352, 352, 352, 365, 369, 369, 371, 389, 396, 414, 426], "frequencies_at_zone_boundary_cm-1": {"A": [11, 11, 11, 11, 33, 33, 33, 33, 45, 45, 70, 70, 89, 89, 94, 94, 94, 94, 168, 168, 168, 168, 174, 174, 174, 174, 195, 195, 197, 197, 254, 254, 254, 254, 297, 297, 308, 308, 318, 318, 318, 318, 322, 322, 322, 322, 325, 325, 325, 325, 332, 332, 332, 332, 352, 352, 352, 352, 369, 369, 381, 381, 386, 386, 424, 424], "M": [36, 36, 57, 59, 62, 67, 67, 68, 69, 69, 72, 72, 108, 114, 118, 121, 121, 129, 130, 134, 146, 147, 148, 151, 157, 157, 162, 162, 166, 170, 280, 280, 280, 281, 289, 290, 297, 298, 303, 303, 307, 308, 312, 316, 316, 317, 319, 322, 322, 325, 331, 332, 333, 334, 351, 352, 362, 369, 370, 370, 371, 371, 375, 376, 395, 396], "L": [36, 36, 61, 61, 63, 63, 68, 68, 69, 69, 72, 72, 111, 111, 121, 121, 125, 125, 130, 130, 147, 147, 149, 149, 157, 157, 162, 162, 168, 168, 280, 280, 280, 280, 290, 290, 298, 298, 303, 303, 310, 310, 313, 313, 316, 316, 318, 318, 322, 322, 331, 331, 334, 334, 351, 351, 364, 364, 369, 369, 371, 371, 388, 388, 389, 389]}, "dispersion_cm-1": {"(ζ, 0, 0)": {"ζ = 0": [0, 0, 0, 20, 20, 26, 26, 36, 36, 59, 67, 73, 88, 91, 94, 94, 94, 94, 166, 166, 170, 170, 174, 174, 174, 174, 195, 195, 196, 198, 253, 253, 254, 254, 293, 293, 303, 318, 318, 318, 318, 321, 321, 322, 322, 325, 325, 325, 325, 329, 332, 332, 332, 332, 352, 352, 352, 352, 365, 369, 369, 371, 389, 396, 414, 426], "ζ = 1/4*": [28, 29, 30, 47, 47, 59, 65, 72, 72, 74, 82, 83, 87, 87, 87, 94, 99, 100, 152, 153, 156, 157, 157, 161, 169, 171, 179, 181, 184, 186, 261, 262, 274, 274, 296, 297, 301, 302, 304, 307, 308, 314, 314, 315, 315, 327, 327, 328, 332, 333, 335, 335, 336, 340, 342, 344, 344, 344, 369, 371, 372, 373, 392, 396, 402, 408], "ζ = 1/2": [36, 36, 57, 59, 62, 67, 67, 68, 69, 69, 72, 72, 108, 114, 118, 121, 121, 129, 130, 134, 146, 147, 148, 151, 157, 157, 162, 162, 166, 170, 280, 280, 280, 281, 289, 290, 297, 298, 303, 303, 307, 308, 312, 316, 316, 317, 319, 322, 322, 325, 331, 332, 333, 334, 351, 352, 362, 369, 370, 370, 371, 371, 375, 376, 395, 396]}, "(ζ, ζ, 0)": {"ζ = 0": [0, 0, 0, 20, 20, 26, 26, 36, 36, 59, 67, 73, 88, 91, 94, 94, 94, 94, 166, 166, 170, 170, 174, 174, 174, 174, 195, 195, 196, 198, 253, 253, 254, 254, 293, 293, 303, 318, 318, 318, 318, 321, 321, 322, 322, 325, 325, 325, 325, 329, 332, 332, 332, 332, 352, 352, 352, 352, 365, 369, 369, 371, 389, 396, 414, 426], "ζ = 1/3*": [50, 50, 61, 61, 62, 62, 63, 63, 64, 64, 72, 73, 123, 123, 126, 127, 133, 133, 133, 133, 134, 134, 148, 148, 152, 154, 158, 158, 161, 161, 281, 281, 281, 281, 281, 281, 310, 310, 310, 310, 311, 312, 315, 315, 319, 319, 320, 321, 323, 323, 323, 323, 324, 324, 354, 354, 359, 360, 363, 363, 370, 371, 376, 376, 396, 396], "ζ = 1/2": [36, 36, 57, 59, 62, 67, 67, 68, 69, 69, 72, 72, 108, 114, 118, 121, 121, 129, 130, 134, 146, 147, 148, 151, 157, 157, 162, 162, 166, 170, 280, 280, 280, 281, 289, 290, 297, 298, 303, 303, 307, 308, 312, 316, 316, 317, 319, 322, 322, 325, 331, 332, 333, 334, 351, 352, 362, 369, 370, 370, 371, 371, 375, 376, 395, 396]}, "(0, 0, ζ)": {"ζ = 0": [0, 0, 0, 20, 20, 26, 26, 36, 36, 59, 67, 73, 88, 91, 94, 94, 94, 94, 166, 166, 170, 170, 174, 174, 174, 174, 195, 195, 196, 198, 253, 253, 254, 254, 293, 293, 303, 318, 318, 318, 318, 321, 321, 322, 322, 325, 325, 325, 325, 329, 332, 332, 332, 332, 352, 352, 352, 352, 365, 369, 369, 371, 389, 396, 414, 426], "ζ = 1/4*": [6, 6, 17, 17, 25, 29, 29, 35, 35, 56, 68, 73, 88, 90, 94, 94, 94, 94, 166, 166, 169, 169, 174, 174, 174, 174, 195, 195, 196, 198, 254, 254, 254, 254, 294, 297, 301, 318, 318, 318, 318, 321, 321, 322, 322, 322, 325, 325, 325, 325, 332, 332, 332, 332, 352, 352, 352, 352, 368, 369, 372, 377, 388, 393, 418, 426], "ζ = 1/2": [11, 11, 11, 11, 33, 33, 33, 33, 45, 45, 70, 70, 89, 89, 94, 94, 94, 94, 168, 168, 168, 168, 174, 174, 174, 174, 195, 195, 197, 197, 254, 254, 254, 254, 297, 297, 308, 308, 318, 318, 318, 318, 322, 322, 322, 322, 325, 325, 325, 325, 332, 332, 332, 332, 352, 352, 352, 352, 369, 369, 381, 381, 386, 386, 424, 424]}}, "density_of_states": {"bin_width_cm-1": 25, "percent_of_modes": [0, 5, 11, 6, 3, 7, 11, 2, 0, 0, 3, 8, 16, 13, 7, 7, 1, 0]}, "mean_frequency_cm-1": 229, "mean_frequency_by_element_cm-1": {"Bi": 64, "Nb": 206, "S": 296}, "debye_temperature_of_the_mean_frequency_K": 440, "widest_gap_cm-1": 55, "branch_groups": [{"branches": 30, "range_cm-1": [0, 198], "kinetic_energy_percent": {"Nb": 41, "Bi": 40, "S": 19}}, {"branches": 36, "range_cm-1": [253, 426], "kinetic_energy_percent": {"S": 84, "Nb": 16}}], "zero_point_energy_meV_per_atom": 42.6, "vibrational_free_energy_meV_per_atom": {"50 K": 42, "100 K": 39, "200 K": 23, "298 K": -3, "600 K": -121, "1000 K": -337}, "vibrational_entropy_J_per_K_mol_atoms": {"50 K": 3.7, "100 K": 9.6, "200 K": 20.6, "298 K": 28.9, "600 K": 45.2, "1000 K": 57.7}, "isochoric_heat_capacity_J_per_K_mol_atoms": {"50 K": 5.8, "100 K": 11.9, "200 K": 19.4, "298 K": 22.1, "600 K": 24.2, "1000 K": 24.7}, "isochoric_specific_heat_at_298_K_J_per_g_K": 0.273, "mean_on_site_force_constant_N_per_m": {"Bi": 56, "Nb": 288, "S": 178}, "rms_displacement_along_one_axis_at_298_K_Å": {"Bi": 0.113, "Nb": 0.07, "S": 0.078}, "rms_displacement_along_one_axis_at_0_K_Å": {"Bi": 0.038, "Nb": 0.034, "S": 0.046}, "rms_displacement_by_axis_at_298_K_Å": {"Bi": {"c": 0.099, "perpendicular to c": 0.12}, "Nb": {"c": 0.071, "perpendicular to c": 0.069}, "S": {"c": 0.077, "perpendicular to c": 0.079}}}, "ground_state": {"method": "r²SCAN", "program": "dft", "energy_above_hull_meV_per_atom": 0, "magnetic_order": "none"}, "notes_on_the_results": {"notes": ["The zone's boundary is listed only where a wave doubles the cell. The softest mode there has 40% of its kinetic energy on Bi, 35% on Nb and 24% on S, and moves the atoms mostly perpendicular to c."]}, "run_times": {"this_property": ["r²SCAN single point, 37 runs: from 18 s (22 atoms, 400 k-points) to 8.7 min (44 atoms, 288 k-points) on 16 vCPUs, summing to 3.2 h.", "phonopy, phonon spectrum and thermal properties from given force constants (22 atoms): 2 s on 4 vCPUs (AMD EPYC).", "phonopy, phonon density of states from given force constants (22 atoms): 1 s on 4 vCPUs (AMD EPYC).", "phonopy, phonon dispersion from given force constants (22 atoms): 1 s on 4 vCPUs (AMD EPYC).", "Together these used 52 vCPU-hours."]}}